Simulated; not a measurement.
{"formula": "C5H2N4", "space_group": "Pca2_1", "property": "refractive index and optical absorption", "method": {"name": "r²SCAN+rVV10 by independent particles, moved to HSE06's gap, without excitons, local fields, phonons or spin–orbit coupling", "program": "dft", "known_error": "In our tests on three crystals of molecules or rare-gas atoms the refractive index was 6 to 9% too high, partly because their relaxed cells are denser than the measured ones."}, "notes": ["Local fields, which are strong in a molecule or a molecular ion, would lower the index most along its bonds, and can halve the birefringence.", "The onsets rest on HSE06's gap, which is too narrow in such crystals, and leave out excitons, which lower a real edge and so take back much of that error, or reverse it. In our two tests, that gap lay 0.3 and 0.4 eV above the measured edge of absorption.", "The remaining notes are on the crystal's structure and ground state.", "In a crystal of molecules, the gap in r²SCAN+rVV10 was typically 35 to 45% narrower than by G₀W₀ in our tests."], "structure": {"cell": {"a": 13.097, "b": 5.719, "c": 6.873}, "sites": [["C", "4a", 0.0067, 0.0107, -0.0044], ["C", "4a", 0.0768, 0.4102, 0.1723], ["C", "4a", 0.1124, 0.0532, 0], ["C", "4a", 0.1509, 0.2513, 0.0931], ["C", "4a", 0.1745, 0.8849, 0.9091], ["H", "4a", 0.1947, 0.198, 0.5658], ["H", "4a", 0.2336, 0.4604, 0.6807], ["N", "4a", 0.0149, 0.5313, 0.2363], ["N", "4a", 0.0796, 0.0314, 0.4911], ["N", "4a", 0.2214, 0.7428, 0.829], ["N", "4a", 0.2481, 0.3049, 0.1162]], "relaxed_in": "r²SCAN+rVV10", "starting_structure": "a measured one from the Crystallography Open Database"}, "values": {"refractive_index_at_long_wavelengths": 1.85, "electronic_permittivity": 3.43, "refractive_index_at_589_nm": 1.94, "refractive_index_at_589_nm_by_polarisation": {"along a": 2.07, "along b": 2.03, "along c": 1.7}, "birefringence_at_long_wavelengths": 0.347, "birefringence_at_589_nm": 0.364, "abbe_number": 11, "onset_of_direct_absorption_at_1_per_μm_eV": 3.41, "onset_above_band_gap_eV": 0.0, "onset_of_direct_absorption_at_10_per_μm_eV": 3.5, "direct_absorption_at_589_nm_per_μm": 0, "efficiency_of_an_ideal_solar_cell_0.5_μm_thick_by_direct_absorption_percent": 1.6}, "ground_state": {"method": "r²SCAN+rVV10", "program": "dft", "energy_above_hull_meV_per_atom": 398, "magnetic_order": "none"}, "notes_on_the_results": {"notes": ["Every transition is moved up by 0.79 eV, which makes the least direct gap 3.41 eV, as in HSE06. That is also its band gap.", "The transition across r²SCAN+rVV10's least direct gap, at Γ, is weak: its Kane energy 2|p|²/m is 0.70 eV, as a mean over polarisations (0.00 along a, 2.1 along b and 0.00 along c). The first transition at that point whose mean Kane energy is 1 eV or more lies 0.55 eV higher. But absorption is strong just above that gap, so the transition across the least direct gap doesn't describe the edge.", "The polarisations' onsets lie close together: their spread, from where one reaches 1 per μm to where all do, is 0.05 eV.", "Up to 10 eV, the mean ε₂, smoothed by 0.1 eV, has 5 peaks, of which the lowest in energy and the most prominent are 5.3 at 3.9 eV, 4.2 at 6.2 eV, 5.4 at 6.9 eV and 3.7 at 8.0 eV.", "The remaining notes are on the crystal's structure and ground state.", "Its volume ends 6% smaller than in the measured structure from which it began. The calculation leaves out thermal and zero-point expansion."]}, "run_times": {"this_property": ["HSE06 single point with band energies (44 atoms, 16 k-points, bands at 4 k-points): 26 s on 16 vCPUs (AMD EPYC).", "r²SCAN+rVV10 single point with independent-particle optics (44 atoms, 40 k-points, 201 bands, k·p interpolation between the k-points): 59 s on 16 vCPUs (Intel Xeon).", "r²SCAN+rVV10 single point with independent-particle optics (44 atoms, 40 k-points, 1 k-point for the optics, 65 empty bands): 30 s on 16 vCPUs (Intel Xeon).", "Together these used 31 vCPU-minutes."]}}